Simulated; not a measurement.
{"formula": "K2ZnP2O7", "space_group": "P4_2/mnm", "property": "shifts of the vibrations at Γ with pressure", "method": {"name": "harmonic modes at Γ, from force constants by perturbation theory in r²SCAN, in cells with 2% less and more volume, with the shape and atoms relaxed", "program": "The DFT code, with our own scripts for the modes and their slopes", "known_error": "In our tests on 14 insulators without moments, half of 62 measured slopes, all under 10 cm⁻¹ per GPa, were met within 0.4, and nine in ten within 1.1."}, "notes": ["A Grüneisen parameter is −d ln ν/d ln V, and a slope is that times the frequency over the bulk modulus, both at zero pressure and 0 K.", "In our tests, two codes' Grüneisen parameters differed by up to 0.15 for lines above 170 cm⁻¹, and mostly by up to 0.4 for those from 90 to 150, and none under 90 was compared. For a line near 90 cm⁻¹ that pressure softens fast, they were −5.9 and −4.4.", "Polar modes are taken at their transverse frequencies.", "The remaining notes are on the crystal's structure and ground state.", "The gap in r²SCAN is typically 20 to 30% too narrow, by our tests."], "structure": {"cell": {"a": 7.861, "c": 11.32}, "sites": [["K", "4f", 0.1493, 0.1493, 0], ["K", "4g", 0.3154, 0.6846, 0], ["Zn", "4d", 0, 0.5, 0.25], ["P", "8j", 0.3629, 0.3629, 0.217], ["O", "4e", 0, 0, 0.3337], ["O", "8j", 0.3638, 0.3638, 0.349], ["O", "16k", 0.0789, 0.6963, 0.3413]], "relaxed_in": "r²SCAN", "starting_structure": "a measured one from the Crystallography Open Database"}, "values": {"highest_mode_slope_cm-1_per_GPa": 5.9, "highest_mode_gruneisen_parameter": 0.24, "least_gruneisen_parameter_of_modes_from_50_cm-1": -0.1, "modes": [{"frequency_cm-1": 61, "symmetry": "Eg", "allowed_in": "Raman", "gruneisen_parameter": 2.6, "slope_cm-1_per_GPa": 3.1, "kinetic_energy_and_motion": "O 41%, Zn 36%, P 23%; shifts P₂O₇ groups"}, {"frequency_cm-1": 76, "symmetry": "B1g", "allowed_in": "Raman", "gruneisen_parameter": 1.8, "slope_cm-1_per_GPa": 2.7, "kinetic_energy_and_motion": "K 88%"}, {"frequency_cm-1": 80, "symmetry": "A2g", "allowed_in": "neither Raman nor infrared", "gruneisen_parameter": 2.4, "slope_cm-1_per_GPa": 3.8, "kinetic_energy_and_motion": "K 98%"}, {"frequency_cm-1": 84, "symmetry": "Eg", "allowed_in": "Raman", "gruneisen_parameter": 2.1, "slope_cm-1_per_GPa": 3.5, "kinetic_energy_and_motion": "O 61%, Zn 22%"}, {"frequency_cm-1": 85, "symmetry": "Eu", "allowed_in": "infrared", "gruneisen_parameter": 0.7, "slope_cm-1_per_GPa": 1.2, "kinetic_energy_and_motion": "K 56%, O 25%"}, {"frequency_cm-1": 88, "symmetry": "B1g", "allowed_in": "Raman", "gruneisen_parameter": 0.5, "slope_cm-1_per_GPa": 0.8, "kinetic_energy_and_motion": "Zn 48%, K 39%"}, {"frequency_cm-1": 95, "symmetry": "Eg", "allowed_in": "Raman", "gruneisen_parameter": 0.3, "slope_cm-1_per_GPa": 0.6, "kinetic_energy_and_motion": "O 43%, K 35%, P 22%"}, {"frequency_cm-1": 97, "symmetry": "A1u", "allowed_in": "neither Raman nor infrared", "gruneisen_parameter": 0.7, "slope_cm-1_per_GPa": 1.4, "kinetic_energy_and_motion": "Zn 58%, O 42%"}, {"frequency_cm-1": 100, "symmetry": "B2g", "allowed_in": "Raman", "gruneisen_parameter": 1.7, "slope_cm-1_per_GPa": 3.4, "kinetic_energy_and_motion": "Zn 53%, O 31%"}, {"frequency_cm-1": 100, "symmetry": "Eu", "allowed_in": "infrared", "gruneisen_parameter": 2.2, "slope_cm-1_per_GPa": 4.2, "kinetic_energy_and_motion": "O 42%, K 41%"}, {"frequency_cm-1": 107, "symmetry": "Eu", "allowed_in": "infrared", "gruneisen_parameter": 1.4, "slope_cm-1_per_GPa": 2.9, "kinetic_energy_and_motion": "K 41%, Zn 25%, O 24%"}, {"frequency_cm-1": 110, "symmetry": "A1g", "allowed_in": "Raman", "gruneisen_parameter": -0.1, "slope_cm-1_per_GPa": -0.1, "kinetic_energy_and_motion": "K 47%, O 34%, P 18%"}, {"frequency_cm-1": 112, "symmetry": "Eu", "allowed_in": "infrared", "gruneisen_parameter": 1.6, "slope_cm-1_per_GPa": 3.5, "kinetic_energy_and_motion": "K 75%, O 19%"}, {"frequency_cm-1": 120, "symmetry": "A2g", "allowed_in": "neither Raman nor infrared", "gruneisen_parameter": 2.2, "slope_cm-1_per_GPa": 5.3, "kinetic_energy_and_motion": "K 97%"}, {"frequency_cm-1": 123, "symmetry": "B2u", "allowed_in": "neither Raman nor infrared", "gruneisen_parameter": 0.8, "slope_cm-1_per_GPa": 1.8, "kinetic_energy_and_motion": "O 81%, P 19%; turns P₂O₇ groups"}, {"frequency_cm-1": 123, "symmetry": "B1g", "allowed_in": "Raman", "gruneisen_parameter": 1.6, "slope_cm-1_per_GPa": 3.9, "kinetic_energy_and_motion": "O 55%, K 33%"}, {"frequency_cm-1": 126, "symmetry": "A1u", "allowed_in": "neither Raman nor infrared", "gruneisen_parameter": 0.2, "slope_cm-1_per_GPa": 0.4, "kinetic_energy_and_motion": "O 60%, Zn 21%, P 18%; turns P₂O₇ groups"}, {"frequency_cm-1": 128, "symmetry": "A2u", "allowed_in": "infrared", "gruneisen_parameter": 1.6, "slope_cm-1_per_GPa": 4.1, "kinetic_energy_and_motion": "K 80%, O 16%"}, {"frequency_cm-1": 130, "symmetry": "Eg", "allowed_in": "Raman", "gruneisen_parameter": 0.6, "slope_cm-1_per_GPa": 1.6, "kinetic_energy_and_motion": "O 58%, Zn 28%"}, {"frequency_cm-1": 133, "symmetry": "A2g", "allowed_in": "neither Raman nor infrared", "gruneisen_parameter": 0.5, "slope_cm-1_per_GPa": 1.2, "kinetic_energy_and_motion": "O 77%, P 19%; turns P₂O₇ groups"}, {"frequency_cm-1": 140, "symmetry": "Eu", "allowed_in": "infrared", "gruneisen_parameter": 1.3, "slope_cm-1_per_GPa": 3.5, "kinetic_energy_and_motion": "O 38%, K 34%, P 18%"}, {"frequency_cm-1": 141, "symmetry": "Eg", "allowed_in": "Raman", "gruneisen_parameter": 1.6, "slope_cm-1_per_GPa": 4.3, "kinetic_energy_and_motion": "O 51%, K 25%"}, {"frequency_cm-1": 142, "symmetry": "B1g", "allowed_in": "Raman", "gruneisen_parameter": 1.1, "slope_cm-1_per_GPa": 3.1, "kinetic_energy_and_motion": "K 40%, Zn 25%, O 25%"}, {"frequency_cm-1": 143, "symmetry": "B1u", "allowed_in": "neither Raman nor infrared", "gruneisen_parameter": 2.8, "slope_cm-1_per_GPa": 7.7, "kinetic_energy_and_motion": "K 99%"}, {"frequency_cm-1": 146, "symmetry": "Eu", "allowed_in": "infrared", "gruneisen_parameter": 1.3, "slope_cm-1_per_GPa": 3.7, "kinetic_energy_and_motion": "O 54%, K 19%, Zn 18%"}, {"frequency_cm-1": 147, "symmetry": "Eg", "allowed_in": "Raman", "gruneisen_parameter": 1.7, "slope_cm-1_per_GPa": 5.0, "kinetic_energy_and_motion": "K 62%, O 23%"}, {"frequency_cm-1": 149, "symmetry": "A1g", "allowed_in": "Raman", "gruneisen_parameter": 1.8, "slope_cm-1_per_GPa": 5.2, "kinetic_energy_and_motion": "K 85%"}, {"frequency_cm-1": 151, "symmetry": "A2u", "allowed_in": "infrared", "gruneisen_parameter": 1.6, "slope_cm-1_per_GPa": 4.8, "kinetic_energy_and_motion": "Zn 46%, K 44%"}, {"frequency_cm-1": 153, "symmetry": "B2g", "allowed_in": "Raman", "gruneisen_parameter": 2.4, "slope_cm-1_per_GPa": 7.2, "kinetic_energy_and_motion": "K 93%"}, {"frequency_cm-1": 157, "symmetry": "B1u", "allowed_in": "neither Raman nor infrared", "gruneisen_parameter": 1.6, "slope_cm-1_per_GPa": 5.0, "kinetic_energy_and_motion": "O 62%, P 38%; shifts P₂O₇ groups"}, {"frequency_cm-1": 160, "symmetry": "Eu", "allowed_in": "infrared", "gruneisen_parameter": 1.7, "slope_cm-1_per_GPa": 5.3, "kinetic_energy_and_motion": "O 52%, K 30%"}, {"frequency_cm-1": 168, "symmetry": "Eu", "allowed_in": "infrared", "gruneisen_parameter": 2.5, "slope_cm-1_per_GPa": 8.4, "kinetic_energy_and_motion": "K 75%, O 19%"}, {"frequency_cm-1": 168, "symmetry": "Eg", "allowed_in": "Raman", "gruneisen_parameter": 2.5, "slope_cm-1_per_GPa": 8.3, "kinetic_energy_and_motion": "K 57%, O 35%"}, {"frequency_cm-1": 178, "symmetry": "B2g", "allowed_in": "Raman", "gruneisen_parameter": 2.25, "slope_cm-1_per_GPa": 7.8, "kinetic_energy_and_motion": "K 85%"}, {"frequency_cm-1": 185, "symmetry": "B1u", "allowed_in": "neither Raman nor infrared", "gruneisen_parameter": 1.58, "slope_cm-1_per_GPa": 5.7, "kinetic_energy_and_motion": "K 83%, O 16%"}, {"frequency_cm-1": 194, "symmetry": "A2u", "allowed_in": "infrared", "gruneisen_parameter": 2.02, "slope_cm-1_per_GPa": 7.7, "kinetic_energy_and_motion": "K 28%, O 28%, Zn 24%"}, {"frequency_cm-1": 197, "symmetry": "B2g", "allowed_in": "Raman", "gruneisen_parameter": 0.98, "slope_cm-1_per_GPa": 3.8, "kinetic_energy_and_motion": "O 34%, Zn 32%, P 25%"}, {"frequency_cm-1": 204, "symmetry": "A1g", "allowed_in": "Raman", "gruneisen_parameter": 2.43, "slope_cm-1_per_GPa": 9.7, "kinetic_energy_and_motion": "K 45%, O 36%, P 19%"}, {"frequency_cm-1": 225, "symmetry": "B1u", "allowed_in": "neither Raman nor infrared", "gruneisen_parameter": 1.26, "slope_cm-1_per_GPa": 5.6, "kinetic_energy_and_motion": "O 73%, K 17%; bends P₂O₇ groups"}, {"frequency_cm-1": 226, "symmetry": "A2u", "allowed_in": "infrared", "gruneisen_parameter": 1.83, "slope_cm-1_per_GPa": 8.1, "kinetic_energy_and_motion": "O 69%, K 22%; bends P₂O₇ groups"}, {"frequency_cm-1": 228, "symmetry": "B2g", "allowed_in": "Raman", "gruneisen_parameter": 1.22, "slope_cm-1_per_GPa": 5.4, "kinetic_energy_and_motion": "O 72%; bends P₂O₇ groups"}, {"frequency_cm-1": 230, "symmetry": "B2u", "allowed_in": "neither Raman nor infrared", "gruneisen_parameter": 0.83, "slope_cm-1_per_GPa": 3.7, "kinetic_energy_and_motion": "O 100%; bends P₂O₇ groups"}, {"frequency_cm-1": 232, "symmetry": "A2g", "allowed_in": "neither Raman nor infrared", "gruneisen_parameter": 0.92, "slope_cm-1_per_GPa": 4.2, "kinetic_energy_and_motion": "O 99%; bends P₂O₇ groups"}, {"frequency_cm-1": 238, "symmetry": "A1g", "allowed_in": "Raman", "gruneisen_parameter": 1.75, "slope_cm-1_per_GPa": 8.1, "kinetic_energy_and_motion": "O 70%, K 22%; bends P₂O₇ groups"}, {"frequency_cm-1": 246, "symmetry": "A1u", "allowed_in": "neither Raman nor infrared", "gruneisen_parameter": 0.86, "slope_cm-1_per_GPa": 4.1, "kinetic_energy_and_motion": "O 88%"}, {"frequency_cm-1": 247, "symmetry": "B1g", "allowed_in": "Raman", "gruneisen_parameter": 0.89, "slope_cm-1_per_GPa": 4.3, "kinetic_energy_and_motion": "O 88%; bends P₂O₇ groups"}, {"frequency_cm-1": 250, "symmetry": "Eg", "allowed_in": "Raman", "gruneisen_parameter": 0.83, "slope_cm-1_per_GPa": 4.1, "kinetic_energy_and_motion": "Zn 52%, O 36%"}, {"frequency_cm-1": 253, "symmetry": "Eu", "allowed_in": "infrared", "gruneisen_parameter": 0.88, "slope_cm-1_per_GPa": 4.4, "kinetic_energy_and_motion": "Zn 49%, O 38%"}, {"frequency_cm-1": 312, "symmetry": "B1u", "allowed_in": "neither Raman nor infrared", "gruneisen_parameter": 0.53, "slope_cm-1_per_GPa": 3.2, "kinetic_energy_and_motion": "O 92%; bends P₂O₇ groups"}, {"frequency_cm-1": 314, "symmetry": "Eg", "allowed_in": "Raman", "gruneisen_parameter": 0.63, "slope_cm-1_per_GPa": 3.9, "kinetic_energy_and_motion": "O 86%; bends P₂O₇ groups"}, {"frequency_cm-1": 318, "symmetry": "Eu", "allowed_in": "infrared", "gruneisen_parameter": 0.74, "slope_cm-1_per_GPa": 4.6, "kinetic_energy_and_motion": "O 82%; bends P₂O₇ groups"}, {"frequency_cm-1": 319, "symmetry": "A1g", "allowed_in": "Raman", "gruneisen_parameter": 0.61, "slope_cm-1_per_GPa": 3.8, "kinetic_energy_and_motion": "O 92%; bends P₂O₇ groups"}, {"frequency_cm-1": 321, "symmetry": "Eg", "allowed_in": "Raman", "gruneisen_parameter": 0.82, "slope_cm-1_per_GPa": 5.1, "kinetic_energy_and_motion": "O 72%, Zn 21%"}, {"frequency_cm-1": 325, "symmetry": "Eu", "allowed_in": "infrared", "gruneisen_parameter": 0.79, "slope_cm-1_per_GPa": 5.0, "kinetic_energy_and_motion": "O 74%, Zn 19%"}, {"frequency_cm-1": 329, "symmetry": "A2u", "allowed_in": "infrared", "gruneisen_parameter": 0.42, "slope_cm-1_per_GPa": 2.7, "kinetic_energy_and_motion": "O 87%; bends P₂O₇ groups"}, {"frequency_cm-1": 333, "symmetry": "B2g", "allowed_in": "Raman", "gruneisen_parameter": 0.47, "slope_cm-1_per_GPa": 3.1, "kinetic_energy_and_motion": "O 86%; bends P₂O₇ groups"}, {"frequency_cm-1": 414, "symmetry": "A1u", "allowed_in": "neither Raman nor infrared", "gruneisen_parameter": 1.02, "slope_cm-1_per_GPa": 8.2, "kinetic_energy_and_motion": "O 86%; bends P₂O₇ groups"}, {"frequency_cm-1": 420, "symmetry": "B1g", "allowed_in": "Raman", "gruneisen_parameter": 1.08, "slope_cm-1_per_GPa": 8.9, "kinetic_energy_and_motion": "O 86%; bends P₂O₇ groups"}, {"frequency_cm-1": 453, "symmetry": "B2u", "allowed_in": "neither Raman nor infrared", "gruneisen_parameter": 0.65, "slope_cm-1_per_GPa": 5.7, "kinetic_energy_and_motion": "O 78%, P 22%; bends P₂O₇ groups"}, {"frequency_cm-1": 458, "symmetry": "A2g", "allowed_in": "neither Raman nor infrared", "gruneisen_parameter": 0.7, "slope_cm-1_per_GPa": 6.2, "kinetic_energy_and_motion": "O 79%, P 21%; bends P₂O₇ groups"}, {"frequency_cm-1": 459, "symmetry": "Eg", "allowed_in": "Raman", "gruneisen_parameter": 0.59, "slope_cm-1_per_GPa": 5.3, "kinetic_energy_and_motion": "O 94%; bends P₂O₇ groups"}, {"frequency_cm-1": 466, "symmetry": "Eu", "allowed_in": "infrared", "gruneisen_parameter": 0.63, "slope_cm-1_per_GPa": 5.7, "kinetic_energy_and_motion": "O 94%; bends P₂O₇ groups"}, {"frequency_cm-1": 490, "symmetry": "A2u", "allowed_in": "infrared", "gruneisen_parameter": 0.5, "slope_cm-1_per_GPa": 4.8, "kinetic_energy_and_motion": "O 97%; bends P₂O₇ groups"}, {"frequency_cm-1": 496, "symmetry": "A1u", "allowed_in": "neither Raman nor infrared", "gruneisen_parameter": 0.04, "slope_cm-1_per_GPa": 0.3, "kinetic_energy_and_motion": "O 66%, P 34%; bends P₂O₇ groups"}, {"frequency_cm-1": 497, "symmetry": "B1g", "allowed_in": "Raman", "gruneisen_parameter": 0.05, "slope_cm-1_per_GPa": 0.5, "kinetic_energy_and_motion": "O 66%, P 34%; bends P₂O₇ groups"}, {"frequency_cm-1": 497, "symmetry": "B2g", "allowed_in": "Raman", "gruneisen_parameter": 0.54, "slope_cm-1_per_GPa": 5.3, "kinetic_energy_and_motion": "O 97%; bends P₂O₇ groups"}, {"frequency_cm-1": 500, "symmetry": "B1u", "allowed_in": "neither Raman nor infrared", "gruneisen_parameter": 0.46, "slope_cm-1_per_GPa": 4.5, "kinetic_energy_and_motion": "O 100%; bends P₂O₇ groups"}, {"frequency_cm-1": 504, "symmetry": "A1g", "allowed_in": "Raman", "gruneisen_parameter": 0.47, "slope_cm-1_per_GPa": 4.6, "kinetic_energy_and_motion": "O 99%; bends P₂O₇ groups"}, {"frequency_cm-1": 507, "symmetry": "Eg", "allowed_in": "Raman", "gruneisen_parameter": 0.13, "slope_cm-1_per_GPa": 1.3, "kinetic_energy_and_motion": "O 56%, P 42%; bends P₂O₇ groups"}, {"frequency_cm-1": 509, "symmetry": "B2u", "allowed_in": "neither Raman nor infrared", "gruneisen_parameter": 0.16, "slope_cm-1_per_GPa": 1.6, "kinetic_energy_and_motion": "O 83%, P 17%; bends P₂O₇ groups"}, {"frequency_cm-1": 510, "symmetry": "Eu", "allowed_in": "infrared", "gruneisen_parameter": 0.15, "slope_cm-1_per_GPa": 1.4, "kinetic_energy_and_motion": "O 57%, P 41%; bends P₂O₇ groups"}, {"frequency_cm-1": 510, "symmetry": "A2g", "allowed_in": "neither Raman nor infrared", "gruneisen_parameter": 0.17, "slope_cm-1_per_GPa": 1.7, "kinetic_energy_and_motion": "O 83%, P 17%; bends P₂O₇ groups"}, {"frequency_cm-1": 542, "symmetry": "Eg", "allowed_in": "Raman", "gruneisen_parameter": 0.14, "slope_cm-1_per_GPa": 1.4, "kinetic_energy_and_motion": "O 73%, P 25%; bends P₂O₇ groups"}, {"frequency_cm-1": 549, "symmetry": "Eu", "allowed_in": "infrared", "gruneisen_parameter": 0.18, "slope_cm-1_per_GPa": 1.9, "kinetic_energy_and_motion": "O 74%, P 24%; bends P₂O₇ groups"}, {"frequency_cm-1": 585, "symmetry": "Eg", "allowed_in": "Raman", "gruneisen_parameter": 0.39, "slope_cm-1_per_GPa": 4.5, "kinetic_energy_and_motion": "O 81%, P 17%; bends P₂O₇ groups"}, {"frequency_cm-1": 594, "symmetry": "Eu", "allowed_in": "infrared", "gruneisen_parameter": 0.45, "slope_cm-1_per_GPa": 5.2, "kinetic_energy_and_motion": "O 82%, P 15%; bends P₂O₇ groups"}, {"frequency_cm-1": 618, "symmetry": "B1u", "allowed_in": "neither Raman nor infrared", "gruneisen_parameter": 0.31, "slope_cm-1_per_GPa": 3.8, "kinetic_energy_and_motion": "O 68%, P 32%; bends P₂O₇ groups"}, {"frequency_cm-1": 620, "symmetry": "A1g", "allowed_in": "Raman", "gruneisen_parameter": 0.32, "slope_cm-1_per_GPa": 3.9, "kinetic_energy_and_motion": "O 69%, P 31%; bends P₂O₇ groups"}, {"frequency_cm-1": 621, "symmetry": "A2u", "allowed_in": "infrared", "gruneisen_parameter": 0.31, "slope_cm-1_per_GPa": 3.8, "kinetic_energy_and_motion": "O 75%, P 23%; bends P₂O₇ groups"}, {"frequency_cm-1": 634, "symmetry": "B2g", "allowed_in": "Raman", "gruneisen_parameter": 0.37, "slope_cm-1_per_GPa": 4.6, "kinetic_energy_and_motion": "O 74%, P 24%; bends P₂O₇ groups"}, {"frequency_cm-1": 683, "symmetry": "B1u", "allowed_in": "neither Raman nor infrared", "gruneisen_parameter": 0.32, "slope_cm-1_per_GPa": 4.2, "kinetic_energy_and_motion": "O 50%, P 50%; stretches P–O symmetrically"}, {"frequency_cm-1": 689, "symmetry": "A2u", "allowed_in": "infrared", "gruneisen_parameter": 0.27, "slope_cm-1_per_GPa": 3.7, "kinetic_energy_and_motion": "P 54%, O 46%; stretches P–O symmetrically"}, {"frequency_cm-1": 691, "symmetry": "A1g", "allowed_in": "Raman", "gruneisen_parameter": 0.35, "slope_cm-1_per_GPa": 4.8, "kinetic_energy_and_motion": "O 52%, P 48%; stretches P–O symmetrically"}, {"frequency_cm-1": 704, "symmetry": "B2g", "allowed_in": "Raman", "gruneisen_parameter": 0.33, "slope_cm-1_per_GPa": 4.5, "kinetic_energy_and_motion": "O 53%, P 47%; stretches P–O symmetrically"}, {"frequency_cm-1": 884, "symmetry": "Eg", "allowed_in": "Raman", "gruneisen_parameter": 0.45, "slope_cm-1_per_GPa": 7.8, "kinetic_energy_and_motion": "O 80%, P 20%; stretches P–O"}, {"frequency_cm-1": 891, "symmetry": "Eu", "allowed_in": "infrared", "gruneisen_parameter": 0.45, "slope_cm-1_per_GPa": 7.9, "kinetic_energy_and_motion": "O 79%, P 21%; stretches P–O"}, {"frequency_cm-1": 997, "symmetry": "Eg", "allowed_in": "Raman", "gruneisen_parameter": 0.31, "slope_cm-1_per_GPa": 6.0, "kinetic_energy_and_motion": "O 99%; stretches P–O"}, {"frequency_cm-1": 998, "symmetry": "Eu", "allowed_in": "infrared", "gruneisen_parameter": 0.32, "slope_cm-1_per_GPa": 6.2, "kinetic_energy_and_motion": "O 99%; stretches P–O"}, {"frequency_cm-1": 1010, "symmetry": "A2u", "allowed_in": "infrared", "gruneisen_parameter": 0.26, "slope_cm-1_per_GPa": 5.1, "kinetic_energy_and_motion": "O 81%, P 19%; stretches P–O symmetrically"}, {"frequency_cm-1": 1016, "symmetry": "B2g", "allowed_in": "Raman", "gruneisen_parameter": 0.28, "slope_cm-1_per_GPa": 5.5, "kinetic_energy_and_motion": "O 80%, P 20%; stretches P–O symmetrically"}, {"frequency_cm-1": 1016, "symmetry": "B1u", "allowed_in": "neither Raman nor infrared", "gruneisen_parameter": 0.25, "slope_cm-1_per_GPa": 4.9, "kinetic_energy_and_motion": "O 82%, P 18%; stretches P–O symmetrically"}, {"frequency_cm-1": 1020, "symmetry": "A1g", "allowed_in": "Raman", "gruneisen_parameter": 0.26, "slope_cm-1_per_GPa": 5.2, "kinetic_energy_and_motion": "O 82%, P 18%; stretches P–O symmetrically"}, {"frequency_cm-1": 1032, "symmetry": "A1u", "allowed_in": "neither Raman nor infrared", "gruneisen_parameter": 0.35, "slope_cm-1_per_GPa": 7.1, "kinetic_energy_and_motion": "O 58%, P 42%; stretches P–O antisymmetrically"}, {"frequency_cm-1": 1039, "symmetry": "Eg", "allowed_in": "Raman", "gruneisen_parameter": 0.29, "slope_cm-1_per_GPa": 5.9, "kinetic_energy_and_motion": "O 56%, P 44%; stretches P–O antisymmetrically"}, {"frequency_cm-1": 1041, "symmetry": "B1g", "allowed_in": "Raman", "gruneisen_parameter": 0.37, "slope_cm-1_per_GPa": 7.6, "kinetic_energy_and_motion": "O 58%, P 42%; stretches P–O antisymmetrically"}, {"frequency_cm-1": 1048, "symmetry": "Eu", "allowed_in": "infrared", "gruneisen_parameter": 0.31, "slope_cm-1_per_GPa": 6.3, "kinetic_energy_and_motion": "O 56%, P 44%; stretches P–O antisymmetrically"}, {"frequency_cm-1": 1109, "symmetry": "B2u", "allowed_in": "neither Raman nor infrared", "gruneisen_parameter": 0.25, "slope_cm-1_per_GPa": 5.5, "kinetic_energy_and_motion": "O 58%, P 42%; stretches P–O antisymmetrically"}, {"frequency_cm-1": 1125, "symmetry": "A2g", "allowed_in": "neither Raman nor infrared", "gruneisen_parameter": 0.28, "slope_cm-1_per_GPa": 6.2, "kinetic_energy_and_motion": "O 58%, P 42%; stretches P–O antisymmetrically"}, {"frequency_cm-1": 1173, "symmetry": "Eg", "allowed_in": "Raman", "gruneisen_parameter": 0.23, "slope_cm-1_per_GPa": 5.4, "kinetic_energy_and_motion": "O 57%, P 43%; stretches P–O antisymmetrically"}, {"frequency_cm-1": 1185, "symmetry": "Eu", "allowed_in": "infrared", "gruneisen_parameter": 0.23, "slope_cm-1_per_GPa": 5.4, "kinetic_energy_and_motion": "O 57%, P 43%; stretches P–O antisymmetrically"}, {"frequency_cm-1": 1189, "symmetry": "B1u", "allowed_in": "neither Raman nor infrared", "gruneisen_parameter": 0.21, "slope_cm-1_per_GPa": 5.0, "kinetic_energy_and_motion": "O 57%, P 43%; stretches P–O antisymmetrically"}, {"frequency_cm-1": 1196, "symmetry": "A2u", "allowed_in": "infrared", "gruneisen_parameter": 0.23, "slope_cm-1_per_GPa": 5.3, "kinetic_energy_and_motion": "O 56%, P 44%; stretches P–O antisymmetrically"}, {"frequency_cm-1": 1199, "symmetry": "A1g", "allowed_in": "Raman", "gruneisen_parameter": 0.22, "slope_cm-1_per_GPa": 5.1, "kinetic_energy_and_motion": "O 57%, P 43%; stretches P–O antisymmetrically"}, {"frequency_cm-1": 1251, "symmetry": "B2g", "allowed_in": "Raman", "gruneisen_parameter": 0.24, "slope_cm-1_per_GPa": 5.9, "kinetic_energy_and_motion": "O 55%, P 45%; stretches P–O antisymmetrically"}], "bulk_modulus_GPa": 51, "percent_change_of_axes_for_1_percent_of_volume": {"a": 0.26, "c": 0.48}}, "ground_state": {"method": "r²SCAN", "program": "dft", "energy_above_hull_meV_per_atom": 0, "magnetic_order": "none"}, "notes_on_the_results": {"notes": ["A separate calculation of its harmonic spectrum, by frozen waves, found no imaginary mode at its own wavevectors."]}, "run_times": {"this_property": ["r²SCAN relaxation in a fixed cell, 5 runs (48 atoms, 64 k-points): from 22 s (1 step) to 44 s (6 steps) on 16 vCPUs (AMD EPYC), summing to 2.7 min.", "r²SCAN DFPT Γ-point phonons with their ground state, 3 runs (48 atoms, 18 k-points): 2.1 to 3.6 min each on 16 vCPUs (Intel Xeon), summing to 7.8 min.", "Together these used 2.8 vCPU-hours."]}}